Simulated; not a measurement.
{"stack_from_the_bottom_up": "IrAl(110) | about 15 O atoms per nm² | IrAl(110)", "subject": "The electrical resistance and the adhesion of a join that holds foreign atoms, such as an etch, a precursor or the air leaves, as at the floor of a via in a chip's wiring.", "series": ["Conductors on both sides of about 15 O atoms per nm² (what changes is the conductor)", "O between two crystals of IrAl(110) (what changes is its amount)"], "method": {"structure": "Plane-wave PAW r²SCAN in our DFT code, at 0 K, with a smooth cutoff centred on 570 eV and no spin–orbit coupling. The slab has 120 atoms and 63 Å², with vacuum beyond it and a dipole correction. Its crystals share one plane lattice, at which each bulk was relaxed along the normal. Each lead's outer planes keep that bulk's spacing, and the upper ones move as one block. The rest was relaxed with 12 k-points in the plane and 0.2 eV of Gaussian smearing, without spin.", "search": "The learned potentials PET-MAD-XS and PET-MAD proposed forms, in 2,565 relaxations and short anneals. Those varied each crystal's translation and twin, the foreign atoms' places, those of a compound's unlike atoms, and the number of each lead's atoms at its face (by whole formula units), which come from or go to its bulk. The first, independent searches ended 0.00, 0.04, 0.21 and 0.89 J/m² over PET-MAD's lowest, and others went on from their forms, so a lower one may well exist. r²SCAN relaxed 13 forms, and the lowest that kept both leads' crystals whole is given, whose start PET-MAD had put 0.08 J/m² over its own. The faces, their orientation and the repeat were chosen, and the foreign atoms were kept at the join and from forming a gas's molecules, so their loss wasn't tried.", "resistance": "Landauer transmission at zero bias between two semi-infinite perfect crystals, from plane-wave PAW DFT in our DFT code, in r²SCAN, PBEsol, LAK (the meta-GGA of Lebeda, Aschebrock and Kümmel) and PBEsol+SOC (with spin–orbit coupling), all on one structure. The junction's potential comes from a slab of 220 atoms, with about 15 Å or more of each crystal, k-points that span 38 Å or more, a Gaussian smearing of 0.1 eV and no search for lower electronic states. Each crystal's potential comes from a bulk run of its own. The plane waves fade out smoothly around 570 eV in r²SCAN, 510 eV in PBEsol, 570 eV in LAK and 510 eV in PBEsol+SOC. The conductance per area, G, is averaged over the electrons' energies at 300 K, with the atoms at rest, and is summed over 2,036 inequivalent k-points in r²SCAN, which the program refined. With G₁ and G₂ the perfect crystals' ballistic conductances, the specific resistance is 1/G − (1/G₁ + 1/G₂)/2, a formula that takes the arriving electrons' directions to be randomised. 1 fΩ m² is 10⁻¹⁵ Ω m².", "adhesion": "The work of separation is the least that was found for a cut at the join, with the foreign atoms free to take any place on either face, so a fast crack may need more. The leads' atoms only relax after each such move, though that can rebuild a face. None comes from or goes to the bulk on parting, so the faces keep any vacancies of the join. The potentials relaxed 683 partings, and r²SCAN their best 3. Those came from two independent searches, whose works differed by 0.13 J/m² (8.1%). They tried other places for the foreign atoms only in cuts that ran among them or within about a plane of the nearest, though then from any depth, and only relaxed the other cuts. Each half keeps the stack's plane lattice, and was shaken and relaxed by r²SCAN, with no other search for reconstructions. The energies are single points with 26 k-points and 0.15 eV of smearing, extrapolated to none, each with a search for lower electronic states, which tries other magnetic orders in r²SCAN only. PBEsol and RPBE use r²SCAN's structures, scaled evenly to their own mean volume of the two leads."}, "checks_and_errors": {"resistance": "This method missed its lab check. On sharp joins of 27 pairs of elemental metals, the main method differed from the resistances measured in cold, mostly sputtered multilayers by a factor of 1.8 on average, with 16 too high, and several off by over threefold. A magnet counted by a quarter of the sum of its two spins' resistances. Without the 4 pairs that mix most in those samples the mean factor was 1.6. Where two pairs' measurements differ by over 75%, it ordered them rightly 83% of the time. Through a layer of h-BN it was many orders of magnitude under the one measurement, whose transferred sheet may not have been in clean contact. We found no usable measurement for a conducting liner, a residue or a compound's join. As a second code, SIESTA with TBtrans repeated 88 of our smaller junctions in PBEsol, on the same structures and by the same formula. Of those, 53 had a liner or residue, and 81 were drawn at random. It gave no result on 2 more. It hadn't finished 2 more. Our DFT code's whole resistance differed from SIESTA's by a median 1.9%, and by at most 17%.", "adhesion": "Works of adhesion missed our lab check, on 12 similar pairs, nearly all with Cu. Clean cells at 0 K differed from the measurements, most of which were made hot, by 99% of their size on average (10 too high).", "our_tests_of_these_stacks": "In 12 stacks, longer leads with refined k-points moved the resistance by under 4%, but by 9% through graphene. In eight, denser k-points moved the work by under 1%. The structure is far less sure. Nearly tied forms have differed twofold in resistance. In ten such joins a repeat of 1.6 to 2 times the area, with nearly the same amount, changed the resistance by a median 11% and by up to 33%. It changed the work by a median 11% and by up to 43%, except that the weakest join's doubled. Those changes include any misses of the searches. In 12 drawn at random, a search of twice the effort from another seed ended over 0.01 J/m² lower twice and higher twice, by up to 0.09 J/m² (about 4% of a typical work). ", "limits": "A join with foreign atoms is in the lowest form that was found with the conductors' faces free to rearrange, and not as a process would leave it. Leads of one conductor are aligned or twinned, so their clean join has no ordinary grain boundary and little or no resistance, whereas two conductors' has its own. The repeat is too small for wide islands. Semilocal functionals can make an oxide or a halide conduct too well."}, "layers_in_r²SCAN": {"lower IrAl": {"crystal": "CsCl type", "surface_cells": 5, "principal_strains_in_the_plane_percent": [0.0, 0.0], "strain_along_the_normal_percent": 0.0}, "O": {"atoms": {"O": 10}, "atoms_per_nm2": 15.8, "range_of_their_heights_A": 2.48}, "upper IrAl": {"crystal": "CsCl type", "surface_cells": 5, "principal_strains_in_the_plane_percent": [0.0, 0.0], "strain_along_the_normal_percent": 0.0, "least_angle_between_its_closest_rows_and_those_of_the_crystal_below_deg": 0}, "the_conductor's_atoms_at_the_join_beyond_two_perfect_faces": 10}, "resistance": {"by_method": {"r²SCAN": {"specific_resistance_fOhm_m2": 176, "conductance_per_fOhm_m2": 0.005582, "perfect_crystal's_ballistic_conductance_per_fOhm_m2": 0.308, "percent_of_channels_reflected": 98.2, "program's_estimate_of_the_k_sum's_error_in_the_conductance_percent": 1.0}, "PBEsol": {"specific_resistance_fOhm_m2": 118, "conductance_per_fOhm_m2": 0.008243, "perfect_crystal's_ballistic_conductance_per_fOhm_m2": 0.323, "percent_of_channels_reflected": 97.4, "program's_estimate_of_the_k_sum's_error_in_the_conductance_percent": 1.0}, "LAK": {"specific_resistance_fOhm_m2": 225, "conductance_per_fOhm_m2": 0.004376, "perfect_crystal's_ballistic_conductance_per_fOhm_m2": 0.282, "percent_of_channels_reflected": 98.4, "program's_estimate_of_the_k_sum's_error_in_the_conductance_percent": 1.0}, "PBEsol+SOC": {"specific_resistance_fOhm_m2": 106, "conductance_per_fOhm_m2": 0.009162, "perfect_crystal's_ballistic_conductance_per_fOhm_m2": 0.301, "percent_of_channels_reflected": 97.0, "change_in_the_resistance_on_every_other_k_point_percent": 5.6}}, "range_across_methods_as_percent_of_their_mean": 76.3, "what_it_adds_to_a_via_of_10_by_10_nm_in_r²SCAN_ohm": 1760}, "adhesion": {"the weakest cut": {"work_of_separation_J_m2": {"r²SCAN": 1.57, "PBEsol": 1.49, "RPBE": 1.11}, "O_atoms_on_each_half": {"lower": 10, "upper": 0}, "outer_layers_of_each_relaxed_half_ending_at_its_face": {"lower": "9 Al + 9 O (over 1.7 Å) / 1 O", "upper": "5 Al + 5 Ir / 7 Ir + 3 Al / 1 Al"}, "work_functions_of_the_parted_faces_in_r²SCAN_eV": {"lower half": 5.55, "upper half": 4.53}}}, "other_low_forms": [{"r²SCAN_energy_over_the_given_form_J_m2": 0.009, "r²SCAN_specific_resistance_fOhm_m2": 69.9, "spin": "Unlike the given form's, its transmission has moments of up to 0.3 μB."}, {"r²SCAN_energy_over_the_given_form_J_m2": 0.045, "r²SCAN_specific_resistance_fOhm_m2": 87.9}], "with_copper_for_comparison": {"Cu(111) | about 15 O atoms per nm² | Cu(111)": {"specific_resistance_fOhm_m2": {"r²SCAN": 2.24, "PBEsol": 2.09, "LAK": 2.35}, "work_of_separation_J_m2": {"r²SCAN": 0.81, "PBEsol": 0.86}, "notes": ["On parting, 12 Cu of the leads moved by over 1 Å (up to 3.9), and the work includes whatever that rebuilding gains."]}}, "bonds_and_charges_in_r²SCAN": {"O": {"its_atoms": {"O": {"atoms": 10, "mean_bader_charge_e": -1.76}}, "their_neighbours": {"O-O": {"shortest_A": 2.42}, "O-Al": {"shortest_A": 1.72, "within_2.24_A": {"for_each_atom": 3.1, "mean_A": 1.83}}, "O-Ir": {"shortest_A": 3.14}}, "the_leads'_atoms_within_its_range_of_heights": {"Al": {"atoms": 5, "mean_bader_charge_e": 2.48}}, "the_leads'_atoms_that_it_touches_beyond_that_range": {"Al": {"atoms": 8, "mean_bader_charge_e": 2.34}}}, "the leads' deeper relaxed planes": {"lower IrAl": {"Al": {"atoms": 10, "mean_bader_charge_e": 2.32}, "Ir": {"atoms": 10, "mean_bader_charge_e": -2.06}}, "upper IrAl": {"Ir": {"atoms": 10, "mean_bader_charge_e": -2.06}, "Al": {"atoms": 10, "mean_bader_charge_e": 2.32}}}, "net_bader_charge_e_per_nm2": {"O": -27.8}}, "notes": ["From the bottom up, the repeat's layers of atoms around the O are 8 Ir + 2 Al (over 0.9 Å) / 4 Al + 1 O / 6 O + 2 Al (over 0.8 Å) / 4 Al + 3 O (over 0.7 Å) / 7 Ir + 3 Al (over 0.9 Å), with 2.0, 1.2, 1.3 and 2.2 Å between their mean heights. The plane there that the fewest bonds between the leads' atoms cross has 11% as many as in the lower crystal, counting a bond as fading from 2.67 to 2.98 Å.", "On parting, 4 Al of the leads moved by over 1 Å (up to 2.5), and the work includes whatever that rebuilding gains.", "r²SCAN found moments of up to 0.5 μB in the upper half, counting the slab's far faces. The other methods' single points lost them, so those moments may be an artefact of r²SCAN."], "structure": {"about": "The relaxed slab. Its first 20 atoms and its next 20 are perfect crystal, which the lower and the upper lead continue.", "cell_A": [[7.3328, 0.0, 0.0], [2.4443, 8.6418, 0.0], [0.0, 0.0, 38.0]], "atoms_A": [["Al", 7.333, 2.593, 8.617], ["Al", 2.444, 6.049, 8.617], ["Al", 2.444, 0.864, 8.617], ["Al", 4.889, 4.321, 8.617], ["Al", 7.333, 7.778, 8.617], ["Ir", 4.889, 1.728, 8.617], ["Ir", 7.333, 5.185, 8.617], ["Ir", 0.0, 0.0, 8.617], ["Ir", 2.444, 3.457, 8.617], ["Ir", 4.889, 6.913, 8.617], ["Al", 6.111, 0.864, 6.5], ["Al", 1.222, 4.321, 6.5], ["Al", 3.666, 7.778, 6.5], ["Al", 3.666, 2.593, 6.5], ["Al", 6.111, 6.049, 6.5], ["Ir", 3.666, 0.0, 6.5], ["Ir", 6.111, 3.457, 6.5], ["Ir", 8.555, 6.913, 6.5], ["Ir", 1.222, 1.728, 6.5], ["Ir", 3.666, 5.185, 6.5], ["Ir", 8.458, 4.818, 28.19], ["Ir", 3.57, 8.275, 28.19], ["Ir", 3.57, 3.089, 28.19], ["Ir", 6.014, 6.546, 28.19], ["Ir", 6.014, 1.361, 28.19], ["Al", 3.57, 5.682, 28.19], ["Al", 3.57, 0.497, 28.19], ["Al", 6.014, 3.954, 28.19], ["Al", 8.458, 7.41, 28.19], ["Al", 1.125, 2.225, 28.19], ["Ir", 2.347, 6.546, 30.307], ["Ir", 2.347, 1.361, 30.307], ["Ir", 4.792, 4.818, 30.307], ["Ir", 7.236, 8.275, 30.307], ["Ir", 7.236, 3.089, 30.307], ["Al", 4.792, 7.41, 30.307], ["Al", 4.792, 2.225, 30.307], ["Al", 7.236, 5.682, 30.307], ["Al", 7.236, 0.497, 30.307], ["Al", 2.347, 3.954, 30.307], ["Al", 6.153, 6.605, 18.637], ["Al", 6.208, 6.034, 15.431], ["Al", 7.37, 5.684, 21.462], ["Al", 3.63, 7.814, 15.015], ["Al", 8.779, 8.421, 17.79], ["Ir", 8.554, 6.949, 14.875], ["Ir", 6.135, 3.498, 14.806], ["Ir", 1.302, 4.277, 15.274], ["Ir", 1.147, 1.716, 14.859], ["Ir", 3.733, 5.258, 14.822], ["Al", 2.42, 6.054, 12.842], ["Al", 2.441, 0.867, 12.857], ["Al", 4.894, 4.322, 12.8], ["Al", 7.338, 7.771, 12.849], ["Al", 7.342, 2.574, 12.818], ["Ir", 7.342, 5.178, 12.819], ["Ir", 7.313, 0.01, 12.82], ["Ir", 2.452, 3.434, 12.795], ["Ir", 4.887, 6.914, 12.814], ["Ir", 4.88, 1.736, 12.816], ["Al", 1.227, 4.324, 10.754], ["Al", 3.662, 7.78, 10.764], ["Al", 3.674, 2.585, 10.747], ["Al", 6.118, 6.052, 10.75], ["Al", 6.097, 0.868, 10.749], ["Ir", 6.119, 3.462, 10.698], ["Ir", 8.555, 6.918, 10.708], ["Ir", 1.22, 1.722, 10.699], ["Ir", 3.668, 5.191, 10.704], ["Ir", 3.661, -0.007, 10.709], ["Ir", 7.196, 3.083, 21.943], ["Ir", 4.841, 4.821, 22.025], ["Ir", 2.171, 1.281, 21.949], ["Ir", 2.421, 6.541, 21.886], ["Al", 6.894, 0.716, 21.1], ["Al", 4.818, 7.352, 21.74], ["Al", 6.975, 3.642, 19.571], ["Al", 3.636, 0.411, 19.878], ["Ir", 5.982, 1.383, 24.002], ["Ir", 8.485, 4.817, 23.987], ["Ir", 3.564, 8.268, 23.993], ["Ir", 3.581, 3.098, 24.021], ["Ir", 6.041, 6.552, 23.988], ["Al", 1.099, 2.227, 23.989], ["Al", 3.577, 5.699, 23.977], ["Al", 3.551, 0.513, 23.954], ["Al", 6.048, 3.968, 23.988], ["Al", 8.485, 7.413, 23.924], ["Ir", 7.238, 3.092, 26.112], ["Ir", 2.35, 6.551, 26.101], ["Ir", 2.347, 1.367, 26.098], ["Ir", 4.793, 4.815, 26.103], ["Ir", 7.232, 8.266, 26.095], ["Al", 2.343, 3.963, 26.066], ["Al", 4.794, 7.412, 26.045], ["Al", 4.799, 2.213, 26.069], ["Al", 7.246, 5.684, 26.056], ["Al", 7.223, 0.498, 26.048], ["Al", 7.429, 2.803, 17.017], ["O", 3.207, 1.586, 18.606], ["O", 3.469, 4.437, 18.165], ["O", 5.984, 3.215, 18.14], ["O", 5.741, 5.782, 17.185], ["O", 2.249, 6.814, 18.068], ["Al", 4.882, 4.122, 17.077], ["Ir", 6.018, 0.917, 15.669], ["Al", 2.682, 3.2, 19.21], ["Ir", 6.064, 8.566, 14.857], ["O", 6.952, 5.458, 19.666], ["Ir", 4.571, 2.302, 21.526], ["Al", 3.903, 0.946, 17.105], ["Al", 3.03, 7.271, 19.622], ["Ir", 2.465, 3.849, 21.56], ["O", 4.843, 7.485, 19.5], ["Ir", 3.672, 2.618, 15.314], ["O", 7.028, 8.17, 18.379], ["Ir", 7.173, 8.275, 21.963], ["Al", 2.436, 5.398, 17.037], ["O", 1.037, 3.171, 18.53], ["O", 7.163, 0.279, 19.34]]}, "run_times": ["r²SCAN relaxation of a bulk crystal, in our DFT code (2 atoms): 9 s on 16 vCPUs (AMD EPYC).", "r²SCAN relaxation of the bulk crystals on their common plane lattice, in our DFT code (2 atoms): 13 s on 16 vCPUs (Intel Xeon).", "search for the stack's forms with the learned potentials PET-MAD-XS and PET-MAD, 7 runs (120 atoms): 1,337 to 7,453 s each on 16 vCPUs (AMD EPYC, Intel Xeon).", "r²SCAN relaxation of the stack, in our DFT code, 13 runs (118 to 122 atoms): 240 to 2,631 s each on 16 vCPUs (AMD EPYC, AMD EPYC 9755, Intel Xeon).", "r²SCAN single point of a strained bulk crystal, in our DFT code (2 atoms): 19 s on 16 vCPUs (AMD EPYC).", "r²SCAN single point, in our DFT code, 3 runs (120 atoms): 55 to 80 s each on one H100.", "search for the weakest cut with the learned potentials PET-MAD-XS and PET-MAD, 2 runs (120 atoms): 328 to 467 s each on 16 vCPUs (AMD EPYC).", "r²SCAN relaxation of one of the parted halves, in our DFT code, 7 runs (51 to 69 atoms): 99 to 645 s each on 16 vCPUs (AMD EPYC, Intel Xeon).", "r²SCAN single point, in our DFT code, 3 runs (51 to 69 atoms): 584 to 958 s each on 16 vCPUs (AMD EPYC).", "PBEsol relaxation of a bulk crystal, in our DFT code (2 atoms): 21 s on 16 vCPUs (Intel Xeon).", "PBEsol single point, in our DFT code, 2 runs (51 to 69 atoms): 199 to 360 s each on 16 vCPUs (AMD EPYC).", "RPBE relaxation of a bulk crystal, in our DFT code (2 atoms): 15 s on 16 vCPUs (AMD EPYC).", "RPBE single point, in our DFT code, 2 runs (51 to 69 atoms): 311 to 407 s each on 16 vCPUs (AMD EPYC, Intel Xeon).", "PBEsol single point, in our DFT code (120 atoms): 29 s on one H100.", "RPBE single point, in our DFT code (120 atoms): 40 s on one H100.", "r²SCAN transmission in our DFT code, 5 runs (220 atoms): 101 to 1,472 s each on one H100.", "PBEsol transmission in our DFT code, 2 runs (220 atoms): 84 to 838 s each on one H100.", "LAK transmission in our DFT code (220 atoms): 103 s on one H100.", "LAK transmission in our DFT code (220 atoms): 26,826 s on 32 vCPUs (Intel Xeon).", "PBEsol+SOC transmission in our DFT code (220 atoms): 427 s on one H100."]}